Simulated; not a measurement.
{"material": "amorphous Hf₀.₉Ti₀.₁O₂ on monolayer WSe₂", "family": "amorphous insulators on monolayer channels", "design": {"channel": "WSe2", "host": "Hf", "guest": "Ti", "share": 0.1, "nitrogen": 0}, "what": "one periodic stack of amorphous Hf₀.₉Ti₀.₁O₂ and monolayer WSe₂, with two interfaces", "formula": "Hf36Ti4W12H8O84Se24", "method": "A stack is periodic, with one perfect trigonal prismatic sheet of 12 formula units between the two faces of a film of the insulator. The film was melted and quenched alone by the learned potential PET-MAD, with every mass set to 25 u, and four hydrogens on each face, which extra anions balance (two H₂O in an oxide). Restraints kept it within 21 Å, the anions apart, and each hydrogen on an anion near its face. That potential, with D3's dispersion, laid the sheet on the film and set the stack's height. Then r²SCAN+rVV10 relaxed its atoms for up to about eight steps at Γ, and r²SCAN at one other k-point lined up the sheet and the film's middle by the potentials at their atoms. The insulator's edges are medians over 6 cells of the glass alone, which PET-MAD quenched and r²SCAN relaxed. They are from PBE0 with 1/ε∞ of exact exchange, in one snapshot of PET-MAD's zero-point and 300 K vibrations. The sheet is cut from the 2H crystal, as r²SCAN+rVV10 relaxes that. Its edges are the free sheet's in HSE06, each moved as spin–orbit coupling moves r²SCAN's. The code is our DFT code, but for the crystal, the spin–orbit shifts and the glass's ε∞, which are VASP's.", "check_against_measurements": {"summary": "This method failed its check, against 20 barriers for holes by photoemission on MoS₂ and WS₂ of one or more layers. A change of insulator was 1.31 eV off (root mean square), where 0.5 was allowed and predicting no change gives 1.28. The values were 1.0 eV off, and the worst, one each of TiO₂ and ZnO, 2.5 eV. Three changes of channel on silica were 0.95 eV off, against 0.57. Six conduction edges by internal photoemission were from 0.4 eV too low to 1.4 eV too high. These figures are from before hydrogen was tethered to the anions in the melt. The channel's gap, which the barrier for electrons subtracts, is unchecked, as are the density, the permittivity and the bonds.", "properties": {}}, "caveats": ["The barriers rest on the dipoles of the film's faces, which the potential and the assumed amount of hydrogen set, and the standard errors leave that out. The potential feels no long-range field, and nothing keeps a film unpolarised. So a stack's barriers are for the film's middle, between faces whose own can differ by 2 eV. An insulator that is grown on a sheet may meet it quite differently, and its screening of the sheet's gap isn't included.", "A stack has a gap if r²SCAN gives it over 0.3 eV at its one k-point. The others are averaged in, and the mean is unsound if they are the majority.", "By our own rule, a cell is partly crystallised if its cations' strongest Bragg peak is over half a perfect crystal's. Glassy ones have 0.15 to 0.4 of it, and some lie between.", "The hybrid's gaps of these glasses can miss those of real films by about 2 eV either way. Silica's is 9.9 eV against a measured 8.9 (Afanas'ev and Stesmans, 2000).", "The quick quench leaves defects in some films, such as molecules of water, or silicon with under four anions."], "this_stack": {"electron_barrier_ev": 1.583, "hole_barrier_ev": 2.481, "r2scan_gap_at_one_k_point_ev": 2.092}, "mean_of_all_stacks": {"electron_barrier_ev": 1.17, "hole_barrier_ev": 2.893, "percent_with_a_gap": 100.0}, "partly_crystallised": false, "strongest_bragg_peak_of_the_cations": 0.261, "closest_pair_across_without_hydrogen": {"atoms": "Se–O", "angstrom": 3.14}, "hydrogens_on_no_anion": 0, "oxygens_with_two_or_more_hydrogens": 1, "quench_ps": 13.8, "structure_from_learned_potential": {"lattice_angstrom": [[11.424, 0.0, 0.0], [-5.712, 9.894, 0.0], [0.0, 0.0, 25.047]], "sites_fractional": [["W", 0.1627, 0.6589, 0.0527], ["Se", 0.829, 0.325, 0.9859], ["Se", 0.8305, 0.3256, 0.1191], ["W", 0.3299, 0.9924, 0.0526], ["Se", 0.9963, 0.6583, 0.9862], ["Se", 0.996, 0.6589, 0.1189], ["W", 0.1658, 0.1589, 0.0516], ["Se", 0.8298, 0.825, 0.9859], ["Se", 0.8297, 0.8259, 0.1186], ["W", 0.3297, 0.4915, 0.052], ["Se", 0.9977, 0.1596, 0.9861], ["Se", 0.9981, 0.1592, 0.1164], ["W", 0.4964, 0.8256, 0.0529], ["Se", 0.1632, 0.493, 0.9862], ["Se", 0.1631, 0.4918, 0.1186], ["W", 0.4966, 0.3252, 0.0524], ["Se", 0.1636, 0.991, 0.9856], ["Se", 0.1631, 0.9923, 0.1187], ["W", 0.6631, 0.6585, 0.0523], ["Se", 0.3315, 0.3261, 0.9852], ["Se", 0.3298, 0.3253, 0.1186], ["W", 0.8288, 0.9913, 0.0521], ["Se", 0.4966, 0.6592, 0.9861], ["Se", 0.4957, 0.658, 0.1184], ["W", 0.6631, 0.159, 0.0529], ["Se", 0.3298, 0.8254, 0.9864], ["Se", 0.3295, 0.8256, 0.1192], ["W", 0.8294, 0.4915, 0.0526], ["Se", 0.4968, 0.1587, 0.9861], ["Se", 0.4963, 0.1589, 0.1192], ["W", 0.9967, 0.8257, 0.0523], ["Se", 0.6633, 0.4919, 0.9859], ["Se", 0.6629, 0.4921, 0.1189], ["W", 0.9962, 0.3268, 0.052], ["Se", 0.6614, 0.9918, 0.9867], ["Se", 0.664, 0.9923, 0.1192], ["Hf", 0.038, 0.4301, 0.3688], ["O", 0.1702, 0.6435, 0.8678], ["O", 0.7289, 0.3477, 0.4019], ["O", 0.8661, 0.2544, 0.3353], ["O", 0.0923, 0.8083, 0.3935], ["O", 0.83, 0.0907, 0.7479], ["O", 0.031, 0.9896, 0.4142], ["O", 0.0534, 0.2594, 0.7987], ["O", 0.4104, 0.8342, 0.5429], ["O", 0.4963, 0.8759, 0.7588], ["O", 0.2525, 0.1726, 0.4678], ["O", 0.8155, 0.0411, 0.8762], ["O", 0.468, 0.0813, 0.7235], ["O", 0.6944, 0.1828, 0.7934], ["O", 0.587, 0.0658, 0.3369], ["Hf", 0.1417, 0.0387, 0.6451], ["O", 0.0384, 0.8447, 0.2953], ["O", 0.5312, 0.1147, 0.5633], ["Hf", 0.3825, 0.1103, 0.507], ["O", 0.971, 0.4223, 0.4447], ["Hf", 0.7123, 0.5012, 0.6744], ["O", 0.4523, 0.7554, 0.3286], ["Ti", 0.7173, 0.1877, 0.3809], ["O", 0.0071, 0.8878, 0.532], ["Hf", 0.9325, 0.1171, 0.3131], ["Hf", 0.5656, 0.9494, 0.5961], ["Hf", 0.6036, 0.452, 0.5452], ["O", 0.3144, 0.1505, 0.6837], ["O", 0.2481, 0.9053, 0.4995], ["Hf", 0.2076, 0.7539, 0.4417], ["Ti", 0.6729, 0.7541, 0.3083], ["Hf", 0.0208, 0.2442, 0.7117], ["O", 0.6491, 0.403, 0.8309], ["O", 0.2994, 0.9301, 0.3062], ["O", 0.4116, 0.2945, 0.5435], ["Hf", 0.3746, 0.5857, 0.3767], ["O", 0.8768, 0.5874, 0.7481], ["O", 0.9926, 0.0795, 0.6682], ["Hf", 0.4655, 0.141, 0.6424], ["Hf", 0.8809, 0.7558, 0.5853], ["O", 0.9205, 0.2519, 0.6366], ["Hf", 0.8258, 0.4933, 0.46], ["O", 0.0009, 0.1973, 0.3935], ["O", 0.8594, 0.4647, 0.6347], ["O", 0.173, 0.4235, 0.6719], ["O", 0.419, 0.4433, 0.7882], ["Hf", 0.2467, 0.8369, 0.5791], ["O", 0.5999, 0.3399, 0.6179], ["O", 0.7477, 0.0883, 0.5638], ["Hf", 0.8083, 0.3958, 0.7733], ["O", 0.1551, 0.6427, 0.5893], ["O", 0.8446, 0.715, 0.6715], ["O", 0.3223, 0.1624, 0.3688], ["O", 0.9863, 0.1454, 0.5137], ["O", 0.4985, 0.1673, 0.4455], ["O", 0.3991, 0.4135, 0.3972], ["Hf", 0.157, 0.9822, 0.3473], ["O", 0.2901, 0.0441, 0.5912], ["Hf", 0.9628, 0.8131, 0.4598], ["O", 0.6591, 0.3499, 0.723], ["Hf", 0.5128, 0.3124, 0.3946], ["Hf", 0.2893, 0.036, 0.7542], ["Ti", 0.4359, 0.9039, 0.3418], ["O", 0.2204, 0.8353, 0.7584], ["Hf", 0.9196, 0.0957, 0.5935], ["O", 0.6452, 0.1364, 0.6511], ["O", 0.9708, 0.3893, 0.5551], ["O", 0.819, 0.884, 0.6006], ["O", 0.5477, 0.7544, 0.585], ["O", 0.2514, 0.4601, 0.5523], ["Hf", 0.636, 0.6476, 0.4477], ["O", 0.6791, 0.5976, 0.6025], ["O", 0.6166, 0.4551, 0.4561], ["Hf", 0.9199, 0.6764, 0.3339], ["O", 0.0122, 0.6617, 0.4749], ["O", 0.5539, 0.5415, 0.6909], ["O", 0.1111, 0.1254, 0.3217], ["Hf", 0.1316, 0.4798, 0.8313], ["Hf", 0.0521, 0.485, 0.6369], ["O", 0.459, 0.6739, 0.4482], ["Hf", 0.3583, 0.4815, 0.7179], ["O", 0.7472, 0.0932, 0.4306], ["O", 0.7664, 0.6717, 0.2945], ["Hf", 0.6247, 0.7316, 0.6513], ["O", 0.7873, 0.8432, 0.458], ["O", 0.3809, 0.8927, 0.4073], ["O", 0.9753, 0.5399, 0.3305], ["O", 0.7921, 0.931, 0.3278], ["O", 0.3877, 0.9061, 0.6412], ["Hf", 0.3998, 0.6477, 0.5276], ["O", 0.586, 0.6494, 0.369], ["O", 0.5246, 0.5675, 0.5171], ["Hf", 0.3245, 0.7443, 0.7256], ["Hf", 0.6335, 0.0459, 0.7271], ["O", 0.6496, 0.9178, 0.6666], ["O", 0.2238, 0.4021, 0.8694], ["O", 0.1244, 0.6473, 0.6899], ["Hf", 0.0266, 0.7463, 0.7094], ["O", 0.428, 0.6702, 0.682], ["O", 0.0743, 0.8294, 0.6272], ["O", 0.2203, 0.6213, 0.4919], ["O", 0.9451, 0.3734, 0.7315], ["O", 0.5895, 0.3546, 0.3222], ["O", 0.9315, 0.1527, 0.2387], ["O", 0.2005, 0.4094, 0.3471], ["O", 0.2156, 0.28, 0.7328], ["O", 0.7377, 0.3812, 0.5264], ["O", 0.824, 0.6501, 0.4072], ["O", 0.2893, 0.1362, 0.8181], ["O", 0.1328, 0.1663, 0.5896], ["Hf", 0.2529, 0.2889, 0.8133], ["O", 0.0979, 0.9488, 0.7213], ["Hf", 0.8923, 0.051, 0.4478], ["O", 0.7948, 0.6429, 0.5116], ["Hf", 0.2253, 0.2763, 0.5261], ["O", 0.5924, 0.7342, 0.2431], ["Hf", 0.8558, 0.1737, 0.8213], ["Hf", 0.7623, 0.2776, 0.5896], ["O", 0.9235, 0.3771, 0.84], ["O", 0.2644, 0.5694, 0.7674], ["O", 0.1761, 0.3609, 0.4606], ["O", 0.2108, 0.617, 0.3882], ["Hf", 0.2058, 0.2502, 0.3943], ["Ti", 0.0949, 0.4431, 0.5015], ["H", 0.5392, 0.3426, 0.2901], ["H", 0.6306, 0.7061, 0.215], ["H", 0.2428, 0.8708, 0.2782], ["H", 0.9689, 0.168, 0.2034], ["H", 0.8379, 0.0095, 0.9079], ["H", 0.5904, 0.4304, 0.8129], ["H", 0.2285, 0.7197, 0.8895], ["H", 0.5887, 0.3095, 0.8402]]}, "structure_after_r2scan": {"lattice_angstrom": [[11.424, 0.0, 0.0], [-5.712, 9.894, 0.0], [0.0, 0.0, 25.047]], "sites_fractional": [["W", 0.1171, 0.6595, 0.0425], ["Se", 0.7833, 0.327, 0.9758], ["Se", 0.7842, 0.327, 0.1095], ["W", 0.284, 0.9935, 0.0425], ["Se", 0.9508, 0.6597, 0.9758], ["Se", 0.951, 0.6601, 0.1095], ["W", 0.1187, 0.16, 0.0427], ["Se", 0.7839, 0.8257, 0.9766], ["Se", 0.7841, 0.8269, 0.1091], ["W", 0.2838, 0.4931, 0.0424], ["Se", 0.9523, 0.1619, 0.9764], ["Se", 0.9511, 0.161, 0.1082], ["W", 0.451, 0.8266, 0.0427], ["Se", 0.1175, 0.4938, 0.9756], ["Se", 0.1177, 0.4936, 0.1093], ["W", 0.451, 0.3266, 0.0431], ["Se", 0.1175, 0.9933, 0.9757], ["Se", 0.1178, 0.9933, 0.1095], ["W", 0.6163, 0.6594, 0.0427], ["Se", 0.2851, 0.3262, 0.976], ["Se", 0.2842, 0.3269, 0.1095], ["W", 0.7834, 0.9936, 0.0425], ["Se", 0.4501, 0.6596, 0.9755], ["Se", 0.45, 0.6596, 0.1094], ["W", 0.6175, 0.1598, 0.0429], ["Se", 0.284, 0.8264, 0.976], ["Se", 0.284, 0.8267, 0.1091], ["W", 0.7841, 0.4937, 0.0428], ["Se", 0.4513, 0.1606, 0.9759], ["Se", 0.4506, 0.1595, 0.1095], ["W", 0.9517, 0.8268, 0.0427], ["Se", 0.6169, 0.4929, 0.9762], ["Se", 0.6176, 0.4938, 0.1097], ["W", 0.9511, 0.3286, 0.0424], ["Se", 0.6166, 0.9934, 0.976], ["Se", 0.6175, 0.9931, 0.1096], ["Hf", 0.0564, 0.4266, 0.3736], ["O", 0.1325, 0.6376, 0.85], ["O", 0.7429, 0.3425, 0.4056], ["O", 0.8861, 0.2537, 0.3369], ["O", 0.1086, 0.8075, 0.3969], ["O", 0.8389, 0.0974, 0.7489], ["O", 0.0481, 0.9883, 0.4177], ["O", 0.0556, 0.2439, 0.8047], ["O", 0.4222, 0.831, 0.5482], ["O", 0.5085, 0.876, 0.7599], ["O", 0.2654, 0.1725, 0.4727], ["O", 0.7951, 0.0141, 0.8723], ["O", 0.4756, 0.082, 0.7256], ["O", 0.7016, 0.1818, 0.7953], ["O", 0.6034, 0.0657, 0.3379], ["Hf", 0.151, 0.0374, 0.649], ["O", 0.055, 0.8436, 0.2992], ["O", 0.5381, 0.1115, 0.5677], ["Hf", 0.3935, 0.1094, 0.5113], ["O", 0.9865, 0.4194, 0.4488], ["Hf", 0.7293, 0.5047, 0.6795], ["O", 0.4635, 0.7538, 0.3311], ["Ti", 0.7357, 0.1862, 0.3814], ["O", 0.0308, 0.882, 0.5359], ["Hf", 0.9512, 0.1153, 0.3154], ["Hf", 0.5784, 0.9496, 0.5998], ["Hf", 0.62, 0.4528, 0.5487], ["O", 0.3231, 0.1541, 0.6871], ["O", 0.2668, 0.9042, 0.5024], ["Hf", 0.2257, 0.7544, 0.4443], ["Ti", 0.6944, 0.7513, 0.3103], ["Hf", 0.0314, 0.2459, 0.7173], ["O", 0.6507, 0.4179, 0.8285], ["O", 0.3153, 0.9322, 0.3083], ["O", 0.4258, 0.2966, 0.5482], ["Hf", 0.3927, 0.5872, 0.3795], ["O", 0.8849, 0.5833, 0.7497], ["O", 0.0081, 0.0871, 0.6724], ["Hf", 0.4765, 0.1455, 0.6461], ["Hf", 0.8976, 0.7556, 0.5891], ["O", 0.9281, 0.2562, 0.644], ["Hf", 0.8414, 0.4902, 0.4633], ["O", 0.0186, 0.1971, 0.3964], ["O", 0.8746, 0.4663, 0.638], ["O", 0.184, 0.4227, 0.6739], ["O", 0.4377, 0.4376, 0.79], ["Hf", 0.2579, 0.8361, 0.5829], ["O", 0.6146, 0.3415, 0.6216], ["O", 0.7613, 0.0917, 0.5684], ["Hf", 0.8116, 0.3939, 0.7813], ["O", 0.1582, 0.6406, 0.5881], ["O", 0.8589, 0.7183, 0.6751], ["O", 0.3389, 0.162, 0.3738], ["O", 0.9968, 0.1386, 0.5169], ["O", 0.5108, 0.1681, 0.4511], ["O", 0.4176, 0.4145, 0.4019], ["Hf", 0.1735, 0.9822, 0.3506], ["O", 0.3002, 0.0422, 0.596], ["Hf", 0.9794, 0.8107, 0.4635], ["O", 0.6766, 0.3456, 0.7247], ["Hf", 0.529, 0.3112, 0.3989], ["Hf", 0.2986, 0.0395, 0.7578], ["Ti", 0.4509, 0.9036, 0.3432], ["O", 0.2345, 0.8384, 0.7585], ["Hf", 0.9335, 0.1011, 0.5979], ["O", 0.6524, 0.1336, 0.6538], ["O", 0.987, 0.3816, 0.5592], ["O", 0.8458, 0.8921, 0.6025], ["O", 0.5722, 0.7601, 0.5861], ["O", 0.2716, 0.4644, 0.5562], ["Hf", 0.6535, 0.6471, 0.4503], ["O", 0.6959, 0.5987, 0.6058], ["O", 0.6344, 0.4549, 0.4597], ["Hf", 0.9399, 0.6748, 0.3381], ["O", 0.0289, 0.6577, 0.4763], ["O", 0.5719, 0.5446, 0.6952], ["O", 0.1298, 0.1256, 0.3256], ["Hf", 0.1212, 0.4735, 0.8222], ["Hf", 0.067, 0.4862, 0.6384], ["O", 0.4776, 0.6754, 0.4508], ["Hf", 0.3728, 0.4852, 0.7217], ["O", 0.7629, 0.089, 0.4309], ["O", 0.7857, 0.6676, 0.298], ["Hf", 0.6406, 0.733, 0.6542], ["O", 0.8049, 0.8416, 0.4615], ["O", 0.397, 0.8945, 0.409], ["O", 0.9921, 0.5363, 0.336], ["O", 0.8129, 0.9292, 0.3311], ["O", 0.3965, 0.8962, 0.646], ["Hf", 0.4199, 0.6503, 0.5304], ["O", 0.6039, 0.6516, 0.3713], ["O", 0.5431, 0.5686, 0.5199], ["Hf", 0.3405, 0.7502, 0.7233], ["Hf", 0.6424, 0.0482, 0.7297], ["O", 0.6659, 0.9197, 0.6689], ["O", 0.2344, 0.4247, 0.8637], ["O", 0.1362, 0.6472, 0.6908], ["Hf", 0.0411, 0.7466, 0.7139], ["O", 0.444, 0.6706, 0.6816], ["O", 0.0877, 0.8277, 0.6324], ["O", 0.2416, 0.6236, 0.4941], ["O", 0.9764, 0.3892, 0.7478], ["O", 0.602, 0.3482, 0.3257], ["O", 0.9514, 0.1415, 0.2404], ["O", 0.2196, 0.4089, 0.3511], ["O", 0.2257, 0.287, 0.7387], ["O", 0.755, 0.3823, 0.5307], ["O", 0.84, 0.6473, 0.4102], ["O", 0.2951, 0.1373, 0.8218], ["O", 0.1451, 0.1668, 0.5932], ["Hf", 0.2644, 0.2951, 0.818], ["O", 0.1073, 0.9498, 0.7249], ["Hf", 0.9083, 0.049, 0.4502], ["O", 0.8131, 0.6421, 0.5148], ["Hf", 0.2402, 0.2781, 0.5308], ["O", 0.6078, 0.7306, 0.2465], ["Hf", 0.8588, 0.1658, 0.8254], ["Hf", 0.7749, 0.2787, 0.5949], ["O", 0.9183, 0.3625, 0.8479], ["O", 0.2825, 0.5757, 0.7659], ["O", 0.1892, 0.3605, 0.4651], ["O", 0.2271, 0.6146, 0.392], ["Hf", 0.2236, 0.2504, 0.3983], ["Ti", 0.1125, 0.4472, 0.5056], ["H", 0.5494, 0.3344, 0.294], ["H", 0.6371, 0.7001, 0.216], ["H", 0.2579, 0.8736, 0.2802], ["H", 0.9599, 0.1774, 0.2051], ["H", 0.7931, 0.945, 0.8945], ["H", 0.5806, 0.4308, 0.8107], ["H", 0.1994, 0.7223, 0.8646], ["H", 0.604, 0.3548, 0.8568]]}, "definitions": "The barrier for holes is the channel's valence edge less the insulator's, and that for electrons is the insulator's conduction edge less the channel's. By our own rule, the glass's valence edge passes over one filled level for every 20 anions, which in oxides usually puts it 0.2 to 0.7 eV under the highest, and with nitrogen can put it further. Its conduction edge passes over up to as many empty levels that are spread over fewer than ten atoms.", "run_times": ["r²SCAN and HSE06 on the channel in our DFT code, 2 runs (3 to 12 atoms): 24 to 45 s each on 16 vCPUs (AMD EPYC, Intel Xeon).", "melt, quench and vibrations of the glass with PET-MAD, 6 runs (99 atoms): 1,401 to 1,451 s each on 4 vCPUs (AMD EPYC).", "r²SCAN relaxation of the glass in our DFT code, 6 runs (99 atoms): 182 to 562 s each on 16 vCPUs (AMD EPYC).", "levels of the glass in our DFT code, once with HSE06 and twice with dielectric-dependent PBE0, 6 runs (99 atoms): 435 to 839 s each on 16 vCPUs (AMD EPYC, Intel Xeon).", "melt and quench of the film with PET-MAD, 16 runs (132 atoms): 1,565 to 3,953 s each on 4 vCPUs (AMD EPYC).", "relaxation of the sheet on the film with PET-MAD and D3, 16 runs (168 atoms): 408 to 950 s each on 4 vCPUs (AMD EPYC).", "r²SCAN+rVV10 relaxation of the stack in our DFT code, 16 runs (168 atoms): 95 to 374 s each on 16 vCPUs (AMD EPYC, Intel Xeon)."]}